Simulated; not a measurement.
{"formula": "Y8GeP3Te3", "space_group": "R-3m", "property": "Bader charges", "method": {"name": "r²SCAN+rVV10, with Bader's analysis of the density", "program": "our DFT code", "known_error": "In our tests on over 100 crystals, our DFT code's and VASP's mean charges of an element differed by 0.01 e in the median, and by about 0.3 e at most, in perchlorates, where our DFT code's match a calculation with all the electrons."}, "notes": ["Sites are numbered by element in the order of the structure's list, and are given only where an element's atoms differ by 0.05 e or more.", "A Bader charge is not an oxidation state: in a salt it's usually smaller, and in an alloy it also counts how the atoms share the space.", "Our own script averages the atoms' charges, and gives any maximum of the density on a bond between two like atoms of a non-metal or metalloid to those atoms.", "Electrons between the atoms, as in an electride, count as an atom's unless the density has a maximum there.", "The values leave out spin–orbit coupling."], "values": {"mean_charges_e": {"Y": 1.62, "Ge": -2.09, "P": -2.12, "Te": -1.5}, "charges_of_unlike_sites_e": {"Y1": 1.76, "Y2": 1.57}, "mean_basin_volumes_Å3": {"Y": 19.0, "Ge": 33.9, "P": 32.4, "Te": 40.6}}, "structure": {"cell": {"a": 8.208, "c": 20.834}, "sites": [["Y", "6c", 0, 0, 0.2631], ["Y", "18h", 0.1635, 0.8365, 0.5935], ["Ge", "3a", 0, 0, 0], ["P", "9e", 0.5, 0, 0], ["Te", "9d", 0.5, 0, 0.5]], "relaxed_in": "r²SCAN+rVV10", "starting_structure": "a calculated one from the Alexandria database"}, "ground_state": {"method": "r²SCAN+rVV10", "program": "our DFT code", "energy_above_hull_meV_per_atom": 69, "magnetic_order": "none"}, "run_times": {"this_property": ["Our DFT code, r²SCAN+rVV10 single point with Bader charges (15 atoms, 6×6×6 k-mesh): 17 s on 16 vCPUs (AMD EPYC)."]}}